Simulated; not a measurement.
{"formula": "Ba3P", "space_group": "R-3m", "property": "magnetic moments under pressure", "method": {"name": "r²SCAN+rVV10, from cells of slightly less and more volume with the shape and atoms relaxed, at 0 K", "program": "dft", "known_error": "In our tests of r²SCAN on three strongly magnetic metals, the net moment's fall with pressure was within 12% of the measured one in two of them, but three times too small in YFe₂, and in 29 crystals whose d ln m/d ln V was 1 or more, another meta-GGA found no magnetic order in half, and typically differed by a factor of two in the rest."}, "caution": "Some of these results are doubtful; see the notes after them.", "values": {"log_moment_slope_with_log_volume": -0.09, "hydrostatic_bulk_modulus_GPa": 12.3}, "structure": {"cell": {"a": 4.616, "c": 35.046}, "sites": [["Ba", "3a", 0, 0, 0], ["Ba", "6c", 0, 0, 0.2154], ["P", "3b", 0, 0, 0.5]], "relaxed_in": "r²SCAN+rVV10", "starting_structure": "a calculated one from the Alexandria database"}, "ground_state": {"method": "r²SCAN+rVV10", "program": "dft", "energy_above_hull_meV_per_atom": 41, "magnetic_order": "antiferromagnetic", "kind_of_order_is_decided_in_this_method": false}, "notes_on_the_results": {"notes": ["With 2% less and more volume (steps of 0.02 in ln V), and the shape and atoms relaxed, in the same magnetic order, the pressure changes by +0.25 and −0.24 GPa, which is a bulk modulus of 12.3 GPa. Each 1% of volume changes a by 0.29% and c by 0.42%.", "The integral of the spin density's size, which is 0.39 μB per atom, changes by +0.16% when squeezed and by −0.19% when stretched, so d ln m/d ln V is −0.09.", "Its elastic constants didn't settle whether the structure is mechanically stable, and these results are for it with its symmetry kept.", "The remaining notes are on the crystal's structure and ground state.", "The magnetic order is undecided, since the lowest states are too close to rank with confidence. DFT often gives a metal weak moments that the real one lacks, so this one's may not be real.", "In its magnetic order, a distortion shifts atoms by up to 0.04 Å, which is averaged out in the structure that is given.", "The ground state's bands, in r²SCAN+rVV10, touch or overlap only slightly, and that functional can close a real gap."]}, "run_times": {"this_property": ["r²SCAN+rVV10 relaxation in a fixed cell, 5 runs (16 atoms, 121 k-points, spin-polarised): from 38 s (1 step) to 80 s (3 steps) on 16 vCPUs (Intel Xeon), summing to 5.2 min."]}}